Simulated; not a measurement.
{"formula": "CaNi2Ga5", "space_group": "Immm", "property": "orbital make-up of the electronic states", "method": {"name": "r²SCAN, with Löwdin's projections of the states", "program": "our DFT code", "known_error": "In our tests on 61 crystals, our DFT code and VASP agreed within 0.05 eV on a centre and 1 point on a share nine times in ten, but another choice of orbitals often changes a share by 10 to 60% of itself, and typically moves a centre by 0.1 eV, or by 0.3 for an early metal's d and 0.7 for a metal's p."}, "notes": ["Our DFT code projects the states on free atoms' orbitals, made orthogonal by Löwdin's method, and our own script averages over energy, so counts and shares are approximate.", "A shell's centre is the mean energy of the middle 80% of its filled states, over all its element's atoms, and its marks are the means around their 10% and 90% points. Its count includes its share of the bonds, so a formally empty shell has one too.", "Energies are from the Fermi level, and states are counted down to −12 eV, or −17 for Ga 4s and Ga 4p. A shell may have gaps between its marks, so its centre is a mean and needn't be a level. Weight in a distant band can pull a mark far out, and the centre too.", "Densities of states are of both spins, and are converged to about 5%, except beside narrow peaks and in dips. Those at the Fermi level are averaged over about 0.1 eV, so beside a steep edge they take in its tail.", "The rest of the states lies in shells that aren't named, such as most elements' outer s, or in no orbital, as between the atoms. Most metals' empty p shells aren't projected on, so their neighbours' counts and shares take in part of that weight.", "The empty d shell of Ca is projected on for the shares, and not for the counts.", "The d shell of Ca is wide enough to take in part of the neighbours' states, so its weight at the Fermi level can be too high."], "values": {"filled_shells": {"Ni 3d": {"electrons_per_atom": 8.9, "centre_eV": -2.19, "lower_mark_eV": -3.5, "upper_mark_eV": -1.1}, "Ga 4s": {"electrons_per_atom": 1.1, "centre_eV": -6.53, "lower_mark_eV": -10.2, "upper_mark_eV": -2.4}, "Ga 4p": {"electrons_per_atom": 2.3, "centre_eV": -3.68, "lower_mark_eV": -8.5, "upper_mark_eV": -0.7}}, "states_at_the_fermi_level_per_eV_per_atom": 0.26, "mean_states_per_eV_per_atom_in_ranges_from_the_fermi_level": {"−1.5 to 0 eV": 0.57, "−0.3 to 0 eV": 0.32, "0 to 0.3 eV": 0.25, "0 to 1.5 eV": 0.28}, "shares_at_the_fermi_level_percent": {"Ga 4p": 48, "Ni 3d": 30, "Ca 3d": 8, "Ga 4s": 8, "the rest": 6}, "states_at_the_fermi_level_per_eV_per_atom_of_its_element": {"Ca 3d": 0.18, "Ni 3d": 0.31, "Ga 4s": 0.034, "Ga 4p": 0.2}}, "structure": {"cell": {"a": 3.912, "b": 6.953, "c": 9.653}, "sites": [["Ca", "2a", 0, 0, 0], ["Ni", "4j", 0.5, 0, 0.2644], ["Ga", "2d", 0.5, 0, 0.5], ["Ga", "8l", 0, 0.1944, 0.3441]], "relaxed_in": "r²SCAN", "starting_structure": "a calculated one from the Alexandria database"}, "ground_state": {"method": "r²SCAN", "program": "our DFT code", "energy_above_hull_meV_per_atom": 43, "magnetic_order": "none"}, "notes_on_the_results": {"notes": ["Within 1.5 eV of the Fermi level the density of states, per eV and atom and averaged over about 0.1 eV, is highest (0.86) at −1.30 eV. Within 1.5 eV of the Fermi level it is lowest (0.24) at the upper end of that range."]}, "run_times": {"this_property": ["Our DFT code, r²SCAN single point with density of states, 2 runs (8 atoms, 10×10×10 k-mesh, 19×19×19 k-mesh for the density of states): 47 to 52 s each on 16 vCPUs (AMD EPYC).", "Of these, the runs added for the analysis of the shells (methods run: r²SCAN) used 13 vCPU-minutes.", "Of these, the runs added for the analysis of the Fermi level (methods run: r²SCAN) used 14 vCPU-minutes.", "A calculation may also rest on runs that weren't added for it."]}}